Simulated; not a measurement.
{"formula": "SrAg4Au2", "space_group": "Cmmm", "property": "Mössbauer parameters", "of": {"nucleus": "197Au"}, "method": {"name": "r²SCAN", "program": "dft", "known_error": "Those of linear gold(I) were 11 to 38% too small, and those of square-planar gold(III) up to 1.9 mm/s off, most of all where the measured one is near zero."}, "notes": ["Spin–orbit coupling is left out, which can move the gradients at and beside Au. In our tests it moved some heavy elements' by next to nothing, and Bi's in Bi₂Se₃ by over half.", "The line was fitted to shifts from −1.47 to +2.45 mm/s, so one outside that range may be further off."], "values": {"sites": {"Au": {"isomer_shift_mm_per_s": null, "quadrupole_splitting_mm_per_s": -3.4, "Vzz_1e21_V_per_m2": -32.1, "asymmetry": 0.0, "Vzz_axis": "along b (towards a neighbouring Au)"}}}, "structure": {"cell": {"a": 4.156, "b": 17.061, "c": 4.156}, "sites": [["Sr", "2a", 0, 0, 0], ["Ag", "4i", 0, 0.309, 0], ["Ag", "4j", 0, 0.1911, 0.5], ["Au", "4j", 0, 0.4205, 0.5]], "relaxed_in": "r²SCAN", "starting_structure": "a calculated one from the Alexandria database"}, "ground_state": {"method": "r²SCAN", "program": "dft", "energy_above_hull_meV_per_atom": 39, "magnetic_order": "none"}, "notes_on_the_results": {"notes": ["The parameters are for atoms at rest. Velocities are for the γ ray of 77.3 keV. The splitting has the sign of eQVzz, for the ground level's tabulated quadrupole moment Q of +547 mb (Stone, IAEA, INDC(NDS)-0833, 2021).", "At Au the isomer shift comes out as +4.74 mm/s.", "By Löwdin's projections in the DFT code, Au's d orbitals hold 9.74 electrons, and dxy + dx²−y² − (dxz + dyz)/2 − dz² is +0.02, with z along the axis of Vzz. These counts move charge from anions to cations, so they compare only between sites with like neighbours, and to about 0.03 electron. A positive imbalance makes Vzz more positive, but uneven p orbitals, which aren't counted, often outweigh it.", "The isomer shift is against a source in Pt, from the density at the nucleus by a straight line that is fitted to the measured shifts of 12 sites. It misses those by nearly a fifth of their range, so the shift isn't given as a value."]}, "run_times": {"this_property": ["r²SCAN single point with electric field gradients (7 atoms, 2,700 k-points): 70 s on 4 vCPUs (Intel Xeon).", "r²SCAN single point with electric field gradients on a coarser k-mesh as a check (7 atoms, 1,200 k-points): 32 s on 4 vCPUs (Intel Xeon).", "r²SCAN single point (7 atoms, 576 k-points): 36 s on 4 vCPUs (AMD EPYC).", "Together these used 9.2 vCPU-minutes."]}}